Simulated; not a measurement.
{"formula": "SiC", "crystal": "4H-SiC", "space_group": "P6_3mc", "property": "how much a point defect lowers the lattice thermal conductivity", "of": {"defect": "Sb on C's site", "site": "2b (0.3333, 0.6667, 0.4381)", "charge": 1, "unpaired_electrons": 0, "guest's_distance_from_that_site_in_r²SCAN_Å": 0.02, "masses_amu": {"Sb": 121.8, "C": 12.0}, "1e20_per_cm3_as_percent_of_the_atoms": 0.1}, "series": ["Defects on C's site in 4H-SiC, at a charge of +1, as scatterers of heat", "Sb on C's site in 4H-SiC, at each charge, as a scatterer of heat", "Sb on C's site in different crystals, at a charge of +1, as a scatterer of heat"], "method": {"programs": "VASP 6.6.1 for the forces, phono3py 4.13 for three-phonon scattering and the Boltzmann equation, FourPhonon 1.3 for four-phonon scattering, and our own scripts for the sum over the three lowest branches, isotope scattering (by Tamura's formula), relaxations, force constants and T-matrix", "steps": ["The defect's spin and starting structure were taken from a separate search of ours in VASP, among several structures.", "It was relaxed in r²SCAN in supercells of 72 and 256 sites, and from r²SCAN's structure in HSE06 and in PBEsol in 72, each at that method's own lattice constants, in a uniform background charge. Since one k-point can distort a defect in the small supercell, r²SCAN relaxed it there with 3 symmetric ones, and the force that one alone then leaves was taken out of the other two methods' relaxations. Its distances and stretching constants are given for the large supercell in r²SCAN, and for the small one in the other two.", "In each of those, force constants were calculated for the guest and its first neighbours, and for any far-moved or spin-bearing atoms and their neighbours, by moves of ±0.02 Å, with symmetry used for equivalent atoms. HSE06 and PBEsol take the change from the small supercell to the large one from r²SCAN. Further out, to about 8 Å, the change in the force constants comes from the defect's strain and the pure crystal's third-order constants.", "Each phonon's rate of scattering is the T-matrix's, which holds to all orders for one defect in an endless crystal (after Mingo and others, 2010). It's averaged over the defect's orientations, multiplied by the concentration, and added to the phonon's other rates. A rate that is given for a frequency is a weighted mean over the phonons within about 12% of it, each scaled to it as the fourth power (or within about 20% and as the square, for the pure crystal's). So near a sharp resonance it can be far from the rate at that very frequency. Mass and bonds interfere, so their separate parts don't add up to the whole. A resonance here is a frequency at which one scattering channel's phase shift rises through an odd multiple of π/2, where that channel scatters as strongly as it can. It may be sharp or very broad, and is counted only if the shift goes on by at least 0.1π before it falls back. The shifts are found with the crystal's spectrum smoothed over about 0.2% of its highest frequency, so a resonance that needs a sharper feature of that spectrum, such as a flat band's edge, isn't counted. In 200 tests on coarser grids of frequencies and wavevectors, 96% gave the same result within 3%. In the others the lowest resonance moved by up to 60%, or was found on only one grid.", "The pure crystal was relaxed in each method, at 0 K and with no thermal expansion. HSE06's was relaxed in r²SCAN with the hybrid's change in the forces and stress added, as found in a supercell of 72 atoms.", "Its harmonic force constants come from moving each atom by ±0.02 Å, in r²SCAN in a supercell of 256 atoms. HSE06's and PBEsol's are those, plus the method's own difference from r²SCAN in 72 atoms. Each supercell has one k-point, away from Γ, and a cutoff of 420 eV. The dipoles' long-range part has VASP's Born charges in PBEsol, and the electronic permittivity in r²SCAN from our DFT code. It's multiplied by 1.02 in HSE06 and 0.92 in PBEsol, as fitted to their distant force constants.", "Its third- and fourth-order constants were fitted to the forces in small, randomly shaken supercells, in r²SCAN and in PBEsol. HSE06 has no fit of its own. It takes r²SCAN's, with the third order multiplied by 1.03, the ratio of the two methods' cubic forces in one shaken supercell.", "The conductivity is the lattice's alone, with three-phonon, four-phonon and natural isotope scattering, and is a mean over directions unless one is named. Relaxation times were summed over a mesh of 3,703 wavevectors, except in the three lowest branches, which our own script summed over 6,000 distinct ones that crowd towards Γ. There the three- and four-phonon rates are interpolated, with the three-phonon ones near Γ calculated on meshes two and four times as fine. For longer waves than were calculated, both are taken to fall as the square of the frequency. What the full solution of the Boltzmann equation adds to the relaxation times' result was taken from a mesh of 1,125 wavevectors, and the tunnelling between branches was added."], "known_error": "This method missed our pass mark against measurements at 300 K. For 11 impurities that give few free carriers, r²SCAN's added thermal resistivity is typically off by a factor of 1.6, either way, where the mark was 1.5. The worst three are off by 2.5 to 3, and the conductivity itself typically by 22%. Of 21 pairs of their samples that differ clearly, 15 are in the right order. A twelfth impurity gave no result. It's much worse for dopants that give free carriers. For five in Si, 3C-SiC and GaN, the measured added resistivity is typically four times r²SCAN's, and can be far more, probably because the carriers' own scattering is left out. So these values aren't those of a crystal with that many free carriers. The change in the force constants is cut off beyond the nearest atoms, in every method alike. Against r²SCAN's own forces for a frozen sound wave, on ten dopants, that put the bonds' part of the scattering off by about 10% in the middle of the acoustic band, and by a typical factor of 1.5 (2.7 at worst) at the lowest frequencies tested, either way. Against published calculations of 12 defects, r²SCAN's added resistivity is within 40% for nine. For three shallow dopants it's about two to four times smaller than theirs, which we haven't explained."}, "results": {"r²SCAN": {"mean_conductivity_at_300_K_without_free_carriers_W_per_m_K": {"pure": 412, "1e17 per cm³": 406, "1e18 per cm³": 375, "1e19 per cm³": 285, "1e20 per cm³": 135, "1e21 per cm³": 39.7}, "defects_per_cm3_that_lower_it_by": {"a tenth": 1.2e+18, "half": 3.5e+19}, "with_1e20_defects_per_cm3": {"fall_at_300_K_percent": 67, "added_thermal_resistivity_at_300_K_m_K_per_kW": 5.0, "conductivity_at_300_K_with_part_of_the_scattering_W_per_m_K": {"the change of mass alone": 144, "the change of the bonds alone": 271}, "other_conductivities_W_per_m_K": {"across c, at 300 K": {"pure": 438, "with_defects": 139}, "along c, at 300 K": {"pure": 360, "with_defects": 128}, "at 200 K": {"pure": 898, "with_defects": 196}, "at 400 K": {"pure": 260, "with_defects": 107}, "at 600 K": {"pure": 150, "with_defects": 77.4}, "with boundaries that limit free paths to 20 nm, at 300 K": {"pure": 32.1, "with_defects": 23.9}, "with boundaries that limit free paths to 100 nm, at 300 K": {"pure": 93.8, "with_defects": 48.7}, "with boundaries that limit free paths to 1000 nm, at 300 K": {"pure": 233, "with_defects": 76.6}}, "below_which_half_of_the_heat_is_carried_by_relaxation_times_at_300_K": {"frequency_THz": {"pure": 5.1}, "free_path_nm": {"pure": 700}}, "mean_scattering_rates_of_phonons_at_300_K_per_ns": {"2 THz": {"by_the_defects": 1.9, "by_their_mass_alone": 1.4, "by_their_bonds_alone": 0.088, "in_the_pure_crystal": 1.9}, "3 THz": {"by_the_defects": 24, "by_their_mass_alone": 12, "by_their_bonds_alone": 0.46, "in_the_pure_crystal": 6.6}, "4 THz": {"by_the_defects": 580, "by_their_mass_alone": 88, "by_their_bonds_alone": 1.6, "in_the_pure_crystal": 6.6}, "6 THz": {"by_the_defects": 83, "by_their_mass_alone": 290, "by_their_bonds_alone": 13, "in_the_pure_crystal": 22}, "8 THz": {"by_the_defects": 110, "by_their_mass_alone": 78, "by_their_bonds_alone": 160, "in_the_pure_crystal": 30}, "12 THz": {"by_the_defects": 110, "by_their_mass_alone": 76, "by_their_bonds_alone": 89, "in_the_pure_crystal": 100}}}, "lowest_resonance": {"frequency_THz": 4.2}, "the_guest's_neighbours": [{"to": "3 Si", "distance_Å": 2.3, "stretching_constant_eV_per_Å2": 18.2}, {"to": "1 Si", "distance_Å": 2.32, "stretching_constant_eV_per_Å2": 17.0}], "C's_neighbours_in_the_pure_crystal": [{"to": "3 Si", "distance_Å": 1.88, "stretching_constant_eV_per_Å2": 10.3}, {"to": "1 Si", "distance_Å": 1.89, "stretching_constant_eV_per_Å2": 9.6}], "principal_stiffnesses_against_moving_that_atom_alone_eV_per_Å2": {"Sb": [28.5, 29.1, 29.1], "C in the pure crystal": [25.0, 25.5, 25.5]}}, "HSE06": {"mean_conductivity_at_300_K_without_free_carriers_W_per_m_K": {"pure": 454, "1e17 per cm³": 447, "1e18 per cm³": 408, "1e19 per cm³": 305, "1e20 per cm³": 141, "1e21 per cm³": 40.9}, "defects_per_cm3_that_lower_it_by": {"a tenth": 1e+18, "half": 3e+19}, "with_1e20_defects_per_cm3": {"fall_at_300_K_percent": 69, "added_thermal_resistivity_at_300_K_m_K_per_kW": 4.9, "conductivity_at_300_K_with_part_of_the_scattering_W_per_m_K": {"the change of mass alone": 151, "the change of the bonds alone": 288}, "other_conductivities_W_per_m_K": {"across c, at 300 K": {"pure": 482, "with_defects": 144}, "along c, at 300 K": {"pure": 396, "with_defects": 133}, "at 200 K": {"pure": 973, "with_defects": 200}, "at 400 K": {"pure": 287, "with_defects": 112}, "at 600 K": {"pure": 165, "with_defects": 81.7}, "with boundaries that limit free paths to 20 nm, at 300 K": {"pure": 33.0, "with_defects": 24.5}, "with boundaries that limit free paths to 100 nm, at 300 K": {"pure": 98.2, "with_defects": 50.2}, "with boundaries that limit free paths to 1000 nm, at 300 K": {"pure": 251, "with_defects": 78.9}}, "below_which_half_of_the_heat_is_carried_by_relaxation_times_at_300_K": {"frequency_THz": {"pure": 5.1}, "free_path_nm": {"pure": 820}}, "mean_scattering_rates_of_phonons_at_300_K_per_ns": {"2 THz": {"by_the_defects": 1.9, "by_their_mass_alone": 1.4, "by_their_bonds_alone": 0.097, "in_the_pure_crystal": 1.8}, "3 THz": {"by_the_defects": 25, "by_their_mass_alone": 12, "by_their_bonds_alone": 0.51, "in_the_pure_crystal": 6.0}, "4 THz": {"by_the_defects": 620, "by_their_mass_alone": 87, "by_their_bonds_alone": 1.8, "in_the_pure_crystal": 5.9}, "6 THz": {"by_the_defects": 81, "by_their_mass_alone": 290, "by_their_bonds_alone": 15, "in_the_pure_crystal": 20}, "8 THz": {"by_the_defects": 120, "by_their_mass_alone": 78, "by_their_bonds_alone": 170, "in_the_pure_crystal": 30}, "12 THz": {"by_the_defects": 110, "by_their_mass_alone": 75, "by_their_bonds_alone": 89, "in_the_pure_crystal": 91}}}, "lowest_resonance": {"frequency_THz": 4.2}, "the_guest's_neighbours": [{"to": "3 Si", "distance_Å": 2.28, "stretching_constant_eV_per_Å2": 19.7}, {"to": "1 Si", "distance_Å": 2.3, "stretching_constant_eV_per_Å2": 17.9}], "C's_neighbours_in_the_pure_crystal": [{"to": "3 Si", "distance_Å": 1.88, "stretching_constant_eV_per_Å2": 10.8}, {"to": "1 Si", "distance_Å": 1.89, "stretching_constant_eV_per_Å2": 10.1}], "principal_stiffnesses_against_moving_that_atom_alone_eV_per_Å2": {"Sb": [28.9, 29.4, 29.4], "C in the pure crystal": [25.8, 26.3, 26.3]}}, "PBEsol": {"mean_conductivity_at_300_K_without_free_carriers_W_per_m_K": {"pure": 415, "1e17 per cm³": 408, "1e18 per cm³": 373, "1e19 per cm³": 279, "1e20 per cm³": 130, "1e21 per cm³": 38.4}, "defects_per_cm3_that_lower_it_by": {"a tenth": 9.8e+17, "half": 3.1e+19}, "with_1e20_defects_per_cm3": {"fall_at_300_K_percent": 69, "added_thermal_resistivity_at_300_K_m_K_per_kW": 5.3, "conductivity_at_300_K_with_part_of_the_scattering_W_per_m_K": {"the change of mass alone": 139, "the change of the bonds alone": 262}, "other_conductivities_W_per_m_K": {"across c, at 300 K": {"pure": 440, "with_defects": 134}, "along c, at 300 K": {"pure": 363, "with_defects": 123}, "at 200 K": {"pure": 888, "with_defects": 185}, "at 400 K": {"pure": 262, "with_defects": 103}, "at 600 K": {"pure": 151, "with_defects": 75.1}, "with boundaries that limit free paths to 20 nm, at 300 K": {"pure": 31.6, "with_defects": 23.6}, "with boundaries that limit free paths to 100 nm, at 300 K": {"pure": 92.0, "with_defects": 48.0}, "with boundaries that limit free paths to 1000 nm, at 300 K": {"pure": 230, "with_defects": 75.0}}, "below_which_half_of_the_heat_is_carried_by_relaxation_times_at_300_K": {"frequency_THz": {"pure": 4.9}, "free_path_nm": {"pure": 850}}, "mean_scattering_rates_of_phonons_at_300_K_per_ns": {"2 THz": {"by_the_defects": 2.5, "by_their_mass_alone": 1.7, "by_their_bonds_alone": 0.12, "in_the_pure_crystal": 2.2}, "3 THz": {"by_the_defects": 45, "by_their_mass_alone": 15, "by_their_bonds_alone": 0.63, "in_the_pure_crystal": 6.0}, "4 THz": {"by_the_defects": 700, "by_their_mass_alone": 130, "by_their_bonds_alone": 2.2, "in_the_pure_crystal": 5.8}, "6 THz": {"by_the_defects": 64, "by_their_mass_alone": 210, "by_their_bonds_alone": 26, "in_the_pure_crystal": 23}, "8 THz": {"by_the_defects": 130, "by_their_mass_alone": 70, "by_their_bonds_alone": 170, "in_the_pure_crystal": 35}, "12 THz": {"by_the_defects": 110, "by_their_mass_alone": 83, "by_their_bonds_alone": 82, "in_the_pure_crystal": 100}}}, "lowest_resonance": {"frequency_THz": 3.9}, "the_guest's_neighbours": [{"to": "3 Si", "distance_Å": 2.3, "stretching_constant_eV_per_Å2": 18.2}, {"to": "1 Si", "distance_Å": 2.32, "stretching_constant_eV_per_Å2": 16.4}], "C's_neighbours_in_the_pure_crystal": [{"to": "3 Si", "distance_Å": 1.88, "stretching_constant_eV_per_Å2": 10.4}, {"to": "1 Si", "distance_Å": 1.9, "stretching_constant_eV_per_Å2": 9.7}], "principal_stiffnesses_against_moving_that_atom_alone_eV_per_Å2": {"Sb": [26.1, 26.6, 26.6], "C in the pure crystal": [23.9, 24.5, 24.5]}}}, "agreement": "At 300 K, 1e20 of these defects per cm³ lower the mean conductivity by 67% in r²SCAN, 69% in HSE06 and 69% in PBEsol. So the methods agree closely on the added resistivity, whose largest value is 1.07 times the smallest. Beside that of the C that it replaces, the guest's mean stiffness is 14% higher in r²SCAN, 12% higher in HSE06 and 9% higher in PBEsol. In every method the change of mass alone scatters more than that of the bonds. The lowest resonance is at 4.2 THz in r²SCAN, 4.2 THz in HSE06 and 3.9 THz in PBEsol.", "structure": {"host": {"cell_in_Å": {"r²SCAN": {"a": 3.076, "c": 10.071}, "HSE06": {"a": 3.069, "c": 10.048}, "PBEsol": {"a": 3.079, "c": 10.08}}, "sites_in_r²SCAN": [["Si", "2a", 0.0, 0.0, 0.0], ["Si", "2b", 0.3333, 0.6667, 0.25], ["C", "2a", 0.0, 0.0, 0.1874], ["C", "2b", 0.3333, 0.6667, 0.4381]], "starting_structure": "a calculated one from the Alexandria database"}, "the_guest's_place_in_r²SCAN_as_fractions_of_the_cell": [0.333, 0.666, 0.436], "nearby_atoms_in_r²SCAN_in_Å_from_the_guest_with_x_along_a_and_y_in_the_plane_of_a_and_b": [["Sb", 0.0, 0.0, 0.0], ["Si", 0.0, -2.16, 0.79], ["Si", -1.87, 1.08, 0.79], ["Si", 1.87, 1.08, 0.79], ["Si", 0.0, 0.0, -2.32], ["C", -1.58, 2.74, 0.01], ["C", 1.58, -2.74, 0.01], ["C", -3.16, 0.01, 0.01], ["C", -1.57, -2.74, 0.01], ["C", 3.17, 0.01, 0.01], ["C", 1.59, 2.74, 0.01], ["C", 0.0, -1.83, -2.61], ["C", 0.0, -1.83, 2.62], ["C", -1.59, 0.92, -2.61], ["C", -1.58, 0.92, 2.62], ["C", 1.59, 0.92, -2.61], ["C", 1.59, 0.92, 2.62]]}, "notes": {"on all the methods": ["These values are for this defect alone, spread at random, with no clusters or precipitates. The higher concentrations may be far more than the crystal can dissolve.", "A charged defect comes with free carriers or with other defects that balance its charge, and their own scattering is left out, as is any heat that carriers conduct. For a shallow dopant, the free carriers can scatter more than the dopant does.", "The charge's pull on the ions is included only within the supercell. In 16 tests in r²SCAN, carrying it on to 11 Å by Coulomb's law typically raised the added resistivity by about 10% (from −4 to +21%), so it's probably a little low here, unless other charges screen that pull. The rates at the lowest frequencies typically rose by half, and at most nearly threefold, while some others fell. In 56 more tests it moved the lowest resonance by over 10% in about a tenth, and at most by a factor of two.", "Spin–orbit coupling is left out.", "In r²SCAN, the added resistivity at 1e20 per cm³ changes by 4.2% without the finest mesh of wavevectors, by relaxation times.", "In the small supercell, one k-point leaves a force of up to 0.11 eV/Å in r²SCAN on the structure that was relaxed with several. So the defect feels its periodic images strongly there, and the other methods' differences from r²SCAN are less sure.", "The pure crystal's own force constants and scattering rates were calculated once beforehand, in 392 core-hours, which the runs below leave out.", "VASP prints its BRMIX warning once in a charged cell's first, rough run, since that starts from neutral atoms' density. That one is harmless."]}, "run_times": ["r²SCAN relaxation in VASP, 2 runs (72 to 256 atoms): 655 to 1,694 s each on 32 vCPUs (AMD EPYC).", "r²SCAN relaxation in VASP (72 atoms): 71 s on 16 vCPUs (AMD EPYC).", "r²SCAN force constants in VASP (72 atoms): 930 s on 16 vCPUs (Intel Xeon).", "the change in the force constants, and the supercell's stability, 4 runs: 2 to 3 s each on 4 vCPUs (AMD EPYC, Intel Xeon).", "r²SCAN force constants in VASP, 6 runs (256 atoms): 1,856 to 2,992 s each on 32 vCPUs (AMD EPYC).", "the T-matrix, and the Boltzmann equation in phono3py, 3 runs: 247 to 261 s each on 16 vCPUs (Intel Xeon).", "the scattering's phase shifts, for any resonances, 3 runs: 69 to 88 s each on 16 vCPUs (AMD EPYC).", "HSE06 relaxation in VASP (72 atoms): 214 s on 16 vCPUs (AMD EPYC).", "HSE06 force constants in VASP, 2 runs (72 atoms): 524 to 1,874 s each on 16 vCPUs (AMD EPYC, Intel Xeon).", "PBEsol relaxation in VASP (72 atoms): 70 s on 16 vCPUs (Intel Xeon).", "PBEsol force constants in VASP (72 atoms): 331 s on 16 vCPUs (Intel Xeon)."]}